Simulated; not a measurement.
{"film": "amorphous In–Ga–Zn oxide (In:Ga:Zn = 5:1:6)", "defect": "an added water molecule", "method": "Plane-wave PAW DFT in our DFT code, at the one k-point (¼, ¼, ¼) and at the film's own fixed lattice. r²SCAN found the structures, with the middle of a smooth cutoff at 330 eV in the searches and then at 540 eV. HSE06, DD-PBE0 and HISS are single points at those structures, at 510 eV. DD-PBE0 has 1/ε∞ = 0.256 of exact exchange, by the film's calculated ε∞, and HISS is a double range-separated hybrid. An even number of electrons was relaxed without spin, and then tested for a lower magnetic state in r²SCAN, but not in the hybrids. \"HSE06, relaxed\" is no single point, but has each structure converged again in HSE06. At each charge DFT relaxed starting structures about the site. Where a first round of those gave a form of the wanted sort, with an even number of electrons, a learned potential proposed more. The lowest form of that sort was taken, which needn't be the lowest in the cell. Where hops were searched, it then settled, step by step, into any lower minimum that it reaches with its charge kept, either over less than 0.2 eV or, if that minimum is no hop away, by a way no higher than its lowest hop. The film wasn't annealed about it. Only the neutral molecule was searched, whole or split into two hydroxyls. For those, each H in turn was also tried on every O within 6 Å of the chosen one, so they needn't be neighbours. The first starts lay within about 3.5 Å of the chosen O, and were followed wherever they relaxed to. No dispersion correction was added, which would lower a molecule's energy in the film. Its turning and rattling are treated as harmonic vibrations, which is crude in a wide void. A formation energy counts from the free molecule at rest. A site that has no such form, as one that traps nothing, has no value. Two sites that lead to one form count once. Each quantity is over the sites that have it in all the methods shown, if there are at least four, and a method that lacks over a fifth of its sites isn't shown. Any groups are by the metals about the defect's anion, or for a level or a filling about the O that was taken out.", "film's_making": "The film is modelled by 7 cubic, periodic and stoichiometric cells of 162 atoms, with no surface and no hydrogen of their own. A learned potential cooled each from a melt, at 10 K/ps from 1,900 to 700 K, at no pressure. 1 more of this film's cells was dropped for beginning to crystallise. r²SCAN relaxed the cells to zero pressure, though a cube keeps a shear stress of about 1 GPa, and aged them: it put a vacancy (neutral, and +2) or a proton at each O, or a hydride beside each metal atom, relaxed, undid that and relaxed again, and kept any form that was over 0.04 eV lower with no O–O or metal–metal bond. A wider search can still find lower ones. A sputtered or ALD film isn't made so, and its structure may differ.", "known_errors": {"levels": "At 30 sites of ten such defects in three compositions, r²SCAN's search was repeated with up to twice the starts and other random shakes. Of their 55 forms, 51 kept their energy within 0.05 eV. The other four differed by 0.3 to 0.5 eV (20 to 35% of r²SCAN's mean gap), two each way, so a search can miss a lower form. In cells four times as large, relaxed again in r²SCAN at the lower cutoff and with no new search, 55 formation energies moved by 0.13 eV, and 39 levels by 0.12 (root mean squares; both about 9% of that gap). Those of charged added O, of two holes and of two trapped electrons moved by up to 0.5. At the same structures, 16 r²SCAN levels differed in VASP by 0.04 eV, and 47 formation energies by 0.08 (root mean squares; 3 and 6% of that gap)."}, "lab_check": {"levels": "No energy or level of this defect in an amorphous film was compared with a measurement, so those and their trends with composition are unchecked. In crystals, the enthalpies of making Zn(OH)₂, GaOOH and In(OH)₃ from their metals' oxides and water vapour were compared with measured ones, at 298 K and with r²SCAN's harmonic modes. HSE06's were 20% off (0.14 eV for each H₂O; a root mean square), within our bar of 0.2 eV, DD-PBE0's 19%, HISS's 18% and r²SCAN's 6%. HSE06's changes between metals were off by 97% of the measured changes (0.2 eV), which misses our bar of 50%, mostly as it binds GaOOH's water too weakly. The other hybrids' were about as far off, and r²SCAN's by 25%."}, "density_g/cm³": 6.14, "sites": "7 in 7 cells, each an O that was chosen beside its cell's widest void", "mean_gap_eV": {"r²SCAN": 1.08, "HSE06": 2.17, "DD-PBE0": 2.91, "HISS": 3.06, "HSE06, relaxed": 2.23}, "the formation energy at charge 0, as two hydroxyls, in eV": {"sites": 7, "mean": {"r²SCAN": -1.17, "HSE06": -0.88, "DD-PBE0": -0.91, "HISS": -1.09, "HSE06, relaxed": -0.87}, "standard_deviation": {"r²SCAN": 0.3, "HSE06": 0.34, "DD-PBE0": 0.34, "HISS": 0.42, "HSE06, relaxed": 0.34}, "least": {"r²SCAN": -1.73, "HSE06": -1.49, "DD-PBE0": -1.51, "HISS": -1.7, "HSE06, relaxed": -1.49}, "most": {"r²SCAN": -0.86, "HSE06": -0.48, "DD-PBE0": -0.5, "HISS": -0.55, "HSE06, relaxed": -0.45}}, "the formation energy at charge 0, as a whole molecule, in eV": {"sites": 7, "mean": {"r²SCAN": -0.69, "HSE06": -0.36, "DD-PBE0": -0.38, "HISS": -0.46, "HSE06, relaxed": -0.36}, "standard_deviation": {"r²SCAN": 0.36, "HSE06": 0.36, "DD-PBE0": 0.36, "HISS": 0.34, "HSE06, relaxed": 0.36}, "least": {"r²SCAN": -1.38, "HSE06": -1.07, "DD-PBE0": -1.08, "HISS": -1.12, "HSE06, relaxed": -1.06}, "most": {"r²SCAN": -0.22, "HSE06": 0.09, "DD-PBE0": 0.06, "HISS": -0.04, "HSE06, relaxed": 0.1}}, "the energy of the lowest two hydroxyls over the lowest whole molecule's, in eV": {"sites": 7, "mean": {"r²SCAN": -0.47, "HSE06": -0.52, "DD-PBE0": -0.52, "HISS": -0.63, "HSE06, relaxed": -0.51}, "standard_deviation": {"r²SCAN": 0.37, "HSE06": 0.38, "DD-PBE0": 0.38, "HISS": 0.44, "HSE06, relaxed": 0.38}, "least": {"r²SCAN": -1.04, "HSE06": -1.1, "DD-PBE0": -1.11, "HISS": -1.19, "HSE06, relaxed": -1.1}, "most": {"r²SCAN": 0.04, "HSE06": 0.04, "DD-PBE0": 0.04, "HISS": 0.03, "HSE06, relaxed": 0.03}}}